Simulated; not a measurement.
{"formula": "SrYBS4", "space_group": "P2_1/m", "property": "vacancy", "of": {"defect": "Y vacancy", "charge": 0}, "method": {"name": "r²SCAN supercell, relaxed in a fixed cell", "program": "dft", "known_error": "In 25 pure metals the vacancy's energy was 0.3 eV from the measured one on average and up to 1.1 eV off, and five vacancies other than O's in compounds with a gap were 0.2 to 1.1 eV too low; no alloy or metallic compound was checked, and of magnetic compounds only two oxides, whose O vacancies were 0.3 and 0.9 eV too high."}, "notes": ["Only the neutral defect was calculated, though in a crystal with a gap a charged one may cost less.", "The remaining notes are on the crystal's structure and ground state.", "The gap in r²SCAN is typically 20 to 30% too narrow, by our tests."], "values": {"formation_energy_with_its_atom_put_in_its_element_eV": null, "element_as": null, "change_of_net_moment_muB": null}, "structure": {"cell": {"a": 6.156, "b": 6.296, "c": 7.953, "beta": 107.51}, "sites": [["Sr", "2e", 0.2202, 0.25, 0.429], ["Y", "2e", 0.2707, 0.25, 0.947], ["B", "2e", 0.717, 0.25, 0.8107], ["S", "2e", 0.8935, 0.25, 0.0597], ["S", "2e", 0.906, 0.25, 0.651], ["S", "4f", 0.4839, 0.509, 0.2355]], "relaxed_in": "r²SCAN", "starting_structure": "a calculated one from the Alexandria database"}, "ground_state": {"method": "r²SCAN", "program": "dft", "energy_above_hull_meV_per_atom": 35, "magnetic_order": "none"}, "notes_on_the_results": {"notes": ["Its energy isn't settled. The crystal itself has a lower form, into which the defect lets it relax. With the atom put back, the supercell of 84 atoms relaxes to 3 meV per atom under the crystal, or 0.23 eV in all. There S has moved furthest, by 0.29 Å, and to within 0.1 Å the space group is P2_1. In a supercell of 84 atoms that repeats every 12.6 Å, the calculation gave 7.89 eV for the vacancy, against hcp Y (space group P6_3/mmc, ferromagnetic in r²SCAN, unlike the real metal; the moments lower that metal by about 40 meV per Y atom). That is after 0.16 eV was taken off, by an estimate, for electrons or holes that crowd the bands. The vacancy is set against the supercell relaxed without it, which lies 0.23 eV under the undistorted crystal. A lone vacancy's energy in this crystal may be very different, so nothing here counts as a value. A learned potential (PET-OMat) gave DFT its first guess. Eight further starting structures for DFT had a new bond between two of the vacancy's anions, or one anion moved into the empty site. One of the second kind gave the lowest form. Its lead over the other forms may include the crystal's own gain."]}, "run_times": {"this_property": ["The learned potential PET-OMat, relaxations of a supercell with a vacancy (83 atoms, 1 defect position): 41 s on 16 vCPUs (AMD EPYC).", "r²SCAN relaxation in a fixed cell, 12 runs (4 k-points): from 28 s (84 atoms, 8 steps) to 96 s (83 atoms, 22 steps) on 16 vCPUs, summing to 10 min.", "r²SCAN single point, 23 runs: from 13 s (83 atoms, 4 k-points) to 73 s (83 atoms, 4 k-points, spin-polarised) on 16 vCPUs, summing to 16 min.", "r²SCAN single point, 2 runs (14 atoms): 9 s (24 k-points) and 15 s (96 k-points) on 4 vCPUs (AMD EPYC).", "Together these used 7.2 vCPU-hours.", "Its runs, timed or not, include those on the perfect crystal, but not any shared ones behind its element's energy."]}}